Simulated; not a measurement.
{"material": "MgSe/InP on AlP₀.₅Sb₀.₅(110)", "family": "junctions between semiconductors of different families", "design": {"substrate": "AlP0.5Sb0.5", "face": "110", "first": "MgSe", "second": "InP"}, "junction": "MgSe/InP on AlP₀.₅Sb₀.₅(110)", "substrate": "AlP0.5Sb0.5", "face": "110", "method": "VASP. Each layer is strained to the substrate's lattice and relaxed in r²SCAN+rVV10. Its band edges are HSE06's, plus the shift that spin–orbit coupling gives the valence edge in r²SCAN. A superlattice of the two, relaxed in r²SCAN, lines them up. An alloy's conduction edge is the centre of its lowest unfolded valley.", "check_against_measurements": {"summary": "Against 14 measured junctions between families, the barrier for holes missed by 0.38 eV on average and by up to 0.75. Ten have germanium or its tin alloy as one side, six of them from one laboratory, and all ten steps came out too large in size. Only two join a III–V to a II–VI, and both came out about 0.2 eV too small. The other two, with silicon and copper chloride, came out 0.6 eV too small, and silicon-rich layers were left out of these rules after that was seen. Ten were measured on (001), where the offset depends on the interface's make-up, and all were calculated on (110). Barriers for electrons missed by 0.34 on average, their changes were no better than predicting none, and the gaps weren't scored.", "properties": {"barrier for holes": {"bar": "missed, with values 0.38 eV off on average against a bar of 0.34, though its error in a change is 0.17 where predicting no change has 0.49", "least_change_taken_as_resolved": "0.65 eV"}}, "failed": {"barrier for electrons": "an error in a change of 0.34 eV, against a bar of 0.17 and 0.33 for predicting no change"}}, "limits": "The atoms are at rest and the interfaces abrupt. Each layer is taken as coherent and uniform, whether or not it could be grown so. This method's gaps are mostly too small, by up to about 0.3 eV in cubic III–V compounds, 0.5 in cubic II–VI ones and 0.9 in ZnO, so it can close a narrow gap that is really open. Real interfaces between families mix and dope each other, which is left out.", "definition": "A barrier is the step in energy that a carrier meets in passing from the first layer into the second, as the mean of the superlattice's two interfaces. For electrons it is the second layer's conduction edge less the first's, and for holes the first layer's valence edge less the second's.", "barriers_eV": {"HSE06": {"electrons": -0.697, "holes": -1.508}, "HSE06 with spin–orbit coupling": {"electrons": -0.697, "holes": -1.43}}, "alignment_as_calculated": "of type I, with both carriers in the second layer", "first_layer": {"material": "MgSe", "cell": "four atoms", "unstrained_a_by_Vegards_law_A": 5.934, "mean_strain_in_plane_percent": -2.02, "strain_along_growth_axis_percent": 1.7, "mean_tensile_stress_in_plane_GPa": -1.8, "mean_bond_lengths_A": {"Mg–Se": 2.55}, "band_gap_eV": {"HSE06": 3.646, "HSE06 with spin–orbit coupling": 3.55}, "HSE06_valleys_above_conduction_edge_eV": {"Γ": [-0.0], "X": [0.55, 0.55, 0.49], "Δ": [0.74, 0.74, 0.69], "L": [1.7, 1.7, 1.51, 1.51]}, "r2SCAN_splitting_of_top_two_valence_bands_eV": 0.118, "structure_before_relaxing": {"cell_A": [[4.111, 0.0, 0.0], [0.0, 5.814, 0.0], [0.0, 0.0, 4.248]], "symbols": ["Mg", "Se", "Mg", "Se"], "positions_A": [[0.0, 0.0, 1.062], [0.0, 1.454, 3.186], [2.056, 2.907, 3.186], [2.056, 4.36, 1.062]]}, "structure_after_relaxing": {"cell_A": [[4.111, 0.0, 0.0], [0.0, 5.814, 0.0], [0.0, 0.0, 4.267]], "symbols": ["Mg", "Se", "Mg", "Se"], "positions_A": [[-0.0, 0.019, 1.067], [0.0, 1.435, 3.201], [2.056, 2.926, 3.201], [2.056, 4.342, 1.067]]}}, "second_layer": {"material": "InP", "cell": "four atoms", "unstrained_a_by_Vegards_law_A": 5.885, "mean_strain_in_plane_percent": -1.21, "strain_along_growth_axis_percent": 0.87, "mean_tensile_stress_in_plane_GPa": -1.7, "mean_bond_lengths_A": {"In–P": 2.535}, "band_gap_eV": {"HSE06": 1.441, "HSE06 with spin–orbit coupling": 1.424}, "HSE06_valleys_above_conduction_edge_eV": {"Γ": [0.0], "L": [0.86, 0.86, 0.66, 0.66], "X": [0.88, 0.88, 0.77], "Δ": [0.95, 0.95, 0.85]}, "r2SCAN_splitting_of_top_two_valence_bands_eV": 0.051, "structure_before_relaxing": {"cell_A": [[4.111, 0.0, 0.0], [0.0, 5.814, 0.0], [0.0, 0.0, 4.192]], "symbols": ["In", "P", "In", "P"], "positions_A": [[0.0, 0.0, 1.048], [0.0, 1.454, 3.144], [2.056, 2.907, 3.144], [2.056, 4.36, 1.048]]}, "structure_after_relaxing": {"cell_A": [[4.111, 0.0, 0.0], [0.0, 5.814, 0.0], [0.0, 0.0, 4.198]], "symbols": ["In", "P", "In", "P"], "positions_A": [[0.0, 0.011, 1.049], [-0.0, 1.443, 3.148], [2.056, 2.918, 3.148], [2.056, 4.35, 1.049]]}}, "superlattice_before_relaxing": {"cell_A": [[4.111, 0.0, 0.0], [0.0, 5.814, 0.0], [0.0, 0.0, 33.861]], "symbols": ["Mg", "Se", "Mg", "Se", "Mg", "Se", "Mg", "Se", "Mg", "Se", "Mg", "Se", "Mg", "Se", "Mg", "Se", "In", "P", "In", "P", "In", "P", "In", "P", "In", "P", "In", "P", "In", "P", "In", "P"], "positions_A": [[0.0, 0.019, 1.067], [0.0, 1.435, 3.201], [2.056, 2.926, 3.201], [2.056, 4.342, 1.067], [0.0, 0.019, 5.334], [0.0, 1.435, 7.468], [2.056, 2.926, 7.468], [2.056, 4.342, 5.334], [0.0, 0.019, 9.602], [0.0, 1.435, 11.736], [2.056, 2.926, 11.736], [2.056, 4.342, 9.602], [0.0, 0.019, 13.869], [0.0, 1.435, 16.003], [2.056, 2.926, 16.003], [2.056, 4.342, 13.869], [0.0, 0.011, 18.119], [0.0, 1.443, 20.218], [2.056, 2.918, 20.218], [2.056, 4.35, 18.119], [0.0, 0.011, 22.317], [0.0, 1.443, 24.416], [2.056, 2.918, 24.416], [2.056, 4.35, 22.317], [0.0, 0.011, 26.515], [0.0, 1.443, 28.614], [2.056, 2.918, 28.614], [2.056, 4.35, 26.515], [0.0, 0.011, 30.712], [0.0, 1.443, 32.811], [2.056, 2.918, 32.811], [2.056, 4.35, 30.712]]}, "superlattice_after_relaxing": {"cell_A": [[4.111, 0.0, 0.0], [0.0, 5.814, 0.0], [0.0, 0.0, 33.861]], "symbols": ["Mg", "Se", "Mg", "Se", "Mg", "Se", "Mg", "Se", "Mg", "Se", "Mg", "Se", "Mg", "Se", "Mg", "Se", "In", "P", "In", "P", "In", "P", "In", "P", "In", "P", "In", "P", "In", "P", "In", "P"], "positions_A": [[0.0, 0.026, 1.061], [0.0, 1.395, 3.223], [2.056, 2.883, 3.223], [2.056, 4.323, 1.103], [0.0, -0.012, 5.349], [0.0, 1.406, 7.473], [2.056, 2.899, 7.47], [2.056, 4.309, 5.341], [-0.0, -0.008, 9.599], [-0.0, 1.402, 11.729], [2.056, 2.895, 11.721], [2.056, 4.312, 9.597], [-0.0, -0.024, 13.847], [-0.0, 1.416, 15.967], [2.056, 2.933, 16.009], [2.056, 4.302, 13.847], [-0.0, -0.043, 18.212], [-0.0, 1.497, 20.221], [2.055, 2.974, 20.204], [2.055, 4.338, 18.068], [-0.0, 0.054, 22.317], [-0.0, 1.485, 24.416], [2.056, 2.96, 24.415], [2.056, 4.392, 22.315], [0.0, 0.053, 26.516], [0.0, 1.484, 28.616], [2.056, 2.961, 28.614], [2.056, 4.392, 26.515], [0.0, 0.067, 30.727], [0.0, 1.431, 32.863], [2.056, 2.864, 32.718], [2.056, 4.404, 30.71]]}, "run_times": ["r²SCAN+rVV10 relaxation of a strained layer in VASP, 2 runs (4 atoms): 135 to 173 s each on 16 vCPUs (AMD EPYC).", "r²SCAN and HSE06 levels of a strained layer in VASP, 2 runs (4 atoms): 70 to 91 s each on 16 vCPUs (AMD EPYC, Intel Xeon).", "r²SCAN levels of a strained layer, without and with spin–orbit coupling, in VASP, 2 runs (4 atoms): 38 to 48 s each on 16 vCPUs (AMD EPYC).", "r²SCAN relaxation of the superlattice in VASP (32 atoms): 739 s on 16 vCPUs (AMD EPYC)."]}